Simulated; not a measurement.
{"formula": "IrSi3As2", "space_group": "P1", "property": "electronic permittivity and Born charges", "method": {"name": "HSE06 perturbation theory, with the ions held, on the structure from r²SCAN", "program": "dft", "known_error": "In our tests of HSE06 on 19 crystals without moments, the electronic permittivity was typically 2% from the measured one, and at worst 35% too low."}, "notes": ["The indices and the reflectance, at normal incidence, hold well below the gap and above the vibrations, and the polarisability is by Clausius and Mossotti's relation. A single permittivity is a mean over directions, and the single index and the reflectance follow from the mean electronic permittivity. The principal indices are listed lowest first, and the birefringence is their spread.", "Tensors have x along a and y in the plane of a and b, and a Born tensor is that of the atom at its site's listed position, with a row for each direction of the field. An element's sites are numbered in the structure's order.", "The structure's stability wasn't tested in HSE06.", "The values leave out spin–orbit coupling."], "caution": "Some of these results are doubtful; see the notes after them.", "structure": {"cell": {"a": 5.238, "b": 5.674, "c": 7.8, "alpha": 95.21, "beta": 93.18, "gamma": 109.23}, "sites": [["Ir", "1a", 0, 0, 0], ["Ir", "1a", 0.1196, 0.2443, 0.3828], ["Si", "1a", 0.1813, 0.7379, 0.8231], ["Si", "1a", 0.3413, 0.0176, 0.2135], ["Si", "1a", 0.4602, 0.2862, 0.6214], ["Si", "1a", 0.7108, 0.6155, 0.0764], ["Si", "1a", 0.7798, 0.2522, 0.1608], ["Si", "1a", 0.8189, 0.8866, 0.481], ["As", "1a", 0.3138, 0.3953, 0.891], ["As", "1a", 0.428, 0.6596, 0.2976], ["As", "1a", 0.6249, 0.975, 0.7415], ["As", "1a", 0.9145, 0.5299, 0.5617]], "relaxed_in": "r²SCAN", "starting_structure": "a calculated one from the Alexandria database"}, "values": {"electronic_permittivity": 15.5, "refractive_index": 3.93, "principal_refractive_indices": [3.797, 3.972, 4.023], "birefringence": 0.225, "reflectance_below_the_gap": 0.353, "electronic_polarisability_Å3_per_formula_unit": 21.5, "electronic_permittivity_tensor": [[14.7, -0.4, 0.5], [-0.4, 15.8, -0.1], [0.5, -0.1, 15.9]], "born_charges_e": [{"site": "Ir1", "mean": -4.01, "tensor": [[-4.36, 0.41, 0.47], [0.32, -3.34, -0.95], [-0.06, -0.54, -4.32]]}, {"site": "Ir2", "mean": -4.21, "tensor": [[-4.58, 0.26, -0.14], [0.26, -3.04, -0.23], [-0.23, -0.34, -5.02]]}, {"site": "Si1", "mean": 2.0, "tensor": [[2.24, -0.01, -0.26], [0.17, 2.11, 0.3], [0.06, 0.12, 1.65]]}, {"site": "Si2", "mean": 2.21, "tensor": [[2.04, -0.94, 0.39], [-0.53, 2.32, -0.08], [0.27, -0.18, 2.25]]}, {"site": "Si3", "mean": 1.87, "tensor": [[2.04, -0.03, 0.16], [-0.15, 1.7, -0.54], [-0.12, -0.39, 1.86]]}, {"site": "Si4", "mean": 1.27, "tensor": [[1.28, 0.51, -0.07], [0.07, 1.01, 0.21], [-0.15, 0.22, 1.52]]}, {"site": "Si5", "mean": 1.77, "tensor": [[2.12, -0.47, 0.16], [-0.3, 1.01, 0.49], [0.31, 0.32, 2.17]]}, {"site": "Si6", "mean": 2.09, "tensor": [[1.99, -0.19, -0.3], [-0.24, 2.02, 0.02], [-0.08, 0.14, 2.28]]}, {"site": "As1", "mean": -0.63, "tensor": [[-0.37, -0.14, -0.14], [0.14, -0.84, 0.11], [0.22, 0.18, -0.67]]}, {"site": "As2", "mean": -0.86, "tensor": [[-0.59, 0.22, -0.1], [0.16, -1.47, 0.29], [0.05, 0.24, -0.54]]}, {"site": "As3", "mean": -0.98, "tensor": [[-1.26, 0.43, 0.22], [0.19, -0.85, 0.21], [0.24, 0.39, -0.83]]}, {"site": "As4", "mean": -0.51, "tensor": [[-0.55, -0.05, -0.39], [-0.08, -0.63, 0.17], [-0.52, -0.16, -0.35]]}]}, "ground_state": {"method": "r²SCAN", "program": "dft", "energy_above_hull_meV_per_atom": 75, "magnetic_order": "none"}, "notes_on_the_results": {"notes": ["Those differ slightly, which adds to the error of any difference between the runs, and can by itself fail a check.", "The field's first k-mesh was too coarse, so HSE06's response is from a finer one.", "Where the gap without exact exchange is narrow or closed, as it is here, HSE06's electronic permittivity can be far off.", "The remaining notes are on the crystal's structure and ground state.", "At its size, the gap in r²SCAN is typically 20 to 40% too narrow, by our tests, and can be under half the real one."]}, "run_times": {"this_property": ["HSE06 single point (12 atoms, 40 k-points): 38 s on 16 vCPUs (Intel Xeon).", "HSE06 DFPT permittivity and Born charges with their ground state (12 atoms, 40 k-points): 16 min on 16 vCPUs (Intel Xeon).", "r²SCAN DFPT permittivity and Born charges with their ground state (12 atoms, 40 k-points): 81 s on 16 vCPUs (Intel Xeon).", "r²SCAN DFPT permittivity and Born charges with their ground state (12 atoms, 120 k-points, 432-point k-mesh for the density and further k-points of its own for the field's response): 5.2 min on 16 vCPUs (Intel Xeon).", "HSE06 DFPT permittivity and Born charges with their ground state (12 atoms, 144 k-points, further k-points of its own for the field's response): 21 min on 32 vCPUs (Intel Xeon).", "Together these used 17 vCPU-hours."]}}